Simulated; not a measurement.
{"formula": "Sc2GeO5", "space_group": "C2/c", "property": "relaxed structure and formation energy", "method": {"name": "r²SCAN", "program": "dft", "known_error": "On oxides and halides in our tests, it missed measured formation enthalpies by 0.07 eV per atom and volumes by 1% on average. Its competing phases and elements may have used one too. Put on one zero, their energies agreed within 0.13 meV per atom in nine of ten, but about one magnetic run in fifty ended in another state."}, "notes": ["A learned potential took the relaxation's first steps, and DFT finished it. No distortion of lower symmetry was looked for, except any that an order of spins or orbitals brings, so the crystal may be unstable against one.", "The hull is built from a list of measured and predicted phases of these elements, in the same method. Most of those were relaxed by a learned potential and then loosely by DFT, which in a few left the potential's cell as it was.", "In our tests the cohesive energies of 22 transition metals missed by 0.4 eV per atom on average, and a compound carries its elements' errors in proportion.", "A label such as Sc1 counts that element's sites, in the structure's order.", "The formation energy is relative to hcp Sc (ferromagnetic in r²SCAN, unlike the real metal; the moments lower that metal by about 40 meV per Sc atom), diamond Ge and O₂ molecules.", "The relaxed crystal is itself among the listed phases, one from the Materials Project.", "The gap in r²SCAN is typically 20 to 30% too narrow, by our tests."], "caution": "Some of these results are doubtful; see the notes after them.", "structure": {"cell": {"a": 10.918, "b": 10.491, "c": 10.655, "beta": 93.48}, "sites": [["Sc", "8f", 0.0113, 0.1405, 0.4299], ["Sc", "8f", 0.1548, 0.3512, 0.9382], ["Sc", "8f", 0.1767, 0.3152, 0.2454], ["Ge", "4e", 0, 0.8564, 0.25], ["Ge", "8f", 0.1674, 0.3938, 0.544], ["O", "4e", 0, 0.237, 0.25], ["O", "8f", 0.0128, 0.0482, 0.6149], ["O", "8f", 0.0319, 0.3065, 0.5466], ["O", "8f", 0.1366, 0.2305, 0.7805], ["O", "8f", 0.1537, 0.4557, 0.1135], ["O", "8f", 0.1663, 0.2026, 0.075], ["O", "8f", 0.1761, 0.4536, 0.3881], ["O", "8f", 0.1971, 0.1775, 0.3962]], "relaxed_in": "r²SCAN", "before_relaxation": {"source": "a calculated one from the Materials Project", "space_group": "C2/c", "cell": {"a": 10.946, "b": 10.512, "c": 10.674, "beta": 93.5}, "sites": [["Sc", "8f", 0.0113, 0.1405, 0.43], ["Sc", "8f", 0.1548, 0.3514, 0.9381], ["Sc", "8f", 0.1768, 0.3151, 0.2456], ["Ge", "4e", 0, 0.8561, 0.25], ["Ge", "8f", 0.1673, 0.3937, 0.5441], ["O", "4e", 0, 0.2369, 0.25], ["O", "8f", 0.0126, 0.0483, 0.6149], ["O", "8f", 0.0319, 0.3065, 0.5466], ["O", "8f", 0.1365, 0.2308, 0.7803], ["O", "8f", 0.1539, 0.4558, 0.1136], ["O", "8f", 0.1663, 0.2024, 0.0749], ["O", "8f", 0.1761, 0.4535, 0.3881], ["O", "8f", 0.1972, 0.1778, 0.3962]]}}, "values": {"formation_energy_eV_per_atom": -3.118, "energy_above_hull_meV_per_atom": 0, "cohesive_energy_eV_per_atom": 6.39, "band_gap_eV": 4.94, "gap_is_direct": false, "least_direct_gap_eV": 4.97, "density_g_per_cm3": 3.97, "volume_Å3_per_atom": 12.69, "magnetic_order": "none", "dimensions_of_bonding": 3, "is_polar": false, "nearest_neighbours_Å": {"Ge–O": 1.74, "Sc–O": 2.04}, "neighbours": {"Sc1, Sc2 and Sc3": "6 O at 2.04 to 2.20 Å", "Ge1 and Ge2": "4 O at 1.74 to 1.78 Å [GeO₄ tetrahedron, angles 95 to 118°]", "O1": "4 Sc (2 at 2.10 and 2 at 2.16 Å)", "O2, O3, O4, O5, O7 and O8": "1 Ge at 1.74 to 1.78 Å and 2 Sc at 2.04 to 2.20 Å", "O6": "4 Sc at 2.04 to 2.16 Å"}, "shortest_distances_of_other_pairs_Å": {"Sc–Ge": 2.9, "Sc–Sc": 3.2, "Ge–Ge": 3.67}, "lowest_mixture_of_other_formulas": [{"formula": "Sc2Ge2O7", "space_group": "Fd-3m", "share_of_atoms": 0.688, "formation_energy_eV_per_atom": -2.771, "structure_is_from": "the Materials Project"}, {"formula": "Sc2O3", "space_group": "Ia-3", "share_of_atoms": 0.312, "formation_energy_eV_per_atom": -3.857, "structure_is_from": "the Materials Project"}], "energy_above_that_mixture_meV_per_atom": -7}, "measured": ["Measured: volume 12.69 Å³/atom (diffraction)."], "notes_on_the_results": {"notes": ["Through their 6 O, Sc1 and Sc3 each share edges with 4 Sc, and corners with 2 Sc (Sc–O–Sc 124 to 148°) and 4 Ge. Through its 6 O, Sc2 shares edges with 4 Sc and 1 Ge, and corners with 2 Sc (Sc–O–Sc 145 to 148°) and 2 Ge. Through its 4 O, Ge1 shares corners with 8 Sc. Through its 4 O, Ge2 shares an edge with 1 Sc, and corners with 6 Sc.", "Learned potentials relaxed some other structures of this formula and put them higher, and DFT didn't calculate them, so one may still be lower.", "No moments survive from a start with parallel spins.", "The band gap is indirect, from the zone-boundary point k = (1, 0, 0) to Γ. The least direct gap lies at Γ. Here k is in the reciprocal axes of the conventional cell."]}, "run_times": {"relaxation_and_ground_state": ["The learned potential PET-MAD, first guess at the structure, which DFT may not use (48 atoms): 16 s on 4 vCPUs (AMD EPYC).", "r²SCAN single point (48 atoms, 18 k-points, spin-polarised): 3.0 min on 4 vCPUs (AMD EPYC 7R43).", "r²SCAN single point (48 atoms, 72 k-points): 3 s on one H100 GPU.", "r²SCAN relaxation (48 atoms, 18 k-points, 4 steps): 19 s on 16 vCPUs (Intel Xeon).", "r²SCAN single point with band energies (48 atoms, 18 k-points, bands at 51 k-points): 69 s on 4 vCPUs (AMD EPYC).", "r²SCAN single point with band energies (48 atoms, 18 k-points, bands at 19 k-points): 12 s on 16 vCPUs (AMD EPYC).", "Together these used 26 vCPU-minutes and 3 s of an H100."]}}